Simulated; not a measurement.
{"formula": "TaV6Ru5", "space_group": "Immm", "property": "magnetic ground state among collinear orders", "method": {"name": "r²SCAN", "program": "dft", "known_error": "On metals of V to Ni other than oxides and halides in our tests, it told rightly whether a magnet has a net moment or is an antiferromagnet in 82 of 96, made strong magnets' net moments 14% too large on average, and gave moments to 13 of 22 that have no magnetic order. Its competing phases and elements may have used any of our builds. Put on one zero, their energies agreed within 0.13 meV per atom in nine of ten, but about one magnetic run in fifty ended in another state."}, "notes": ["The moments are spins alone, and a site's is that within a sphere whose radius is about 0.4 of its atom's shortest bond.", "A label such as V1 counts that element's sites, in the structure's order.", "The values with spin–orbit coupling rest on a further run, with no atom moved and the spins started along c. All the others leave it out.", "The polarisation is averaged over about 0.1 eV.", "Moments that are too large can reverse the polarisation's sign, as they do in iron.", "In our tests r²SCAN made most magnetic metals' net moments too large, a few by over half. A weak moment can be several times too large, and even a large one may not be real."], "caution": "Some of these results are doubtful; see the notes after them.", "structure": {"cell": {"a": 4.25, "b": 6.029, "c": 12.805}, "sites": [["Ta", "2a", 0, 0, 0], ["V", "4h", 0, 0.2481, 0.5], ["V", "8l", 0, 0.2499, 0.167], ["Ru", "2d", 0.5, 0, 0.5], ["Ru", "4i", 0, 0, 0.3347], ["Ru", "4j", 0.5, 0, 0.1705]], "relaxed_in": "r²SCAN", "starting_structure": "a calculated one from the Alexandria database"}, "values": {"magnetic_order": "ferromagnetic", "kind_of_order_is_decided_in_this_method": true, "net_moment_μB_per_formula_unit": 2.04, "magnetisation_T": 0.15, "site_moments_μB": {"Ta": -0.13, "V1": 0.32, "V2": 0.51, "Ru1": -0.14, "Ru2": -0.13, "Ru3": -0.15}, "spin_polarisation_at_fermi_level_percent": 60, "with_spin_orbit": {"sizes_of_spin_moments_μB": {"V": {"from": 0.34, "to": 0.52}, "Ru": 0.14}, "net_spin_moment_μB_per_formula_unit": 2.14}, "without_it_on_the_same_k_points": {"sizes_of_spin_moments_μB": {"V": {"from": 0.35, "to": 0.52}, "Ru": 0.14}, "net_spin_moment_μB_per_formula_unit": 2.15}, "list_of_orders": [{"order": "parallel spins", "energy_meV_per_magnetic_atom": 0}, {"order": "no moments", "energy_meV_per_magnetic_atom": 5.5}]}, "ground_state": {"method": "r²SCAN", "program": "dft", "energy_above_hull_meV_per_atom": 81}, "notes_on_the_results": {"notes": ["By their coarse meshes of k-points, the list's energies can be several meV off.", "DFT often gives a metal weak moments that the real one lacks, so this one's may not be real.", "This is the lowest state found from 18 collinear starts. The list's distances and energies, per V, are from rougher runs with fewer k-points, on the structure relaxed from parallel spins. With the two compared states relaxed and with the full k-points, the best other state lies 7.0 meV per V higher."]}}